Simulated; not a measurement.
{"title": "A matched pair for the selective deposition of Mo: MoCl₅, with tBuCOOH as the inhibitor, on TiN(100) and on SiO₂", "precursor": "MoCl₅ [molybdenum pentachloride]", "inhibitor": "tBuCOOH [pivalic acid]", "co-reactant": "H₂ [hydrogen]", "series": ["Selective deposition: each precursor, after tBuCOOH [pivalic acid], on two surfaces. The first is bare TiN(100), and the second is amorphous SiO₂ with 4.1 OH per nm²", "Selective deposition: MoCl₅ [molybdenum pentachloride], after each inhibitor, on two surfaces. The first is bare TiN(100), and the second is amorphous SiO₂ with 4.1 OH per nm²"], "method": "Plane-wave PAW DFT, on periodic slabs. Learned potentials quenched any glass and proposed the poses and paths, and r²SCAN+rVV10 refined the lowest, so it gives the structures, bond lengths and charges. The other functionals' energies are single points on those structures, with hybrids only where the slab has a gap. A lower pose or path may exist, and only a few sorts of first reaction were searched. On a layer those were up to three sorts at what is left of the surface, and one attack on the inhibitor.", "known_errors": "Such calculations failed our test of whether they predict a measured selectivity. A kinetic rule, which we fixed beforehand, turned their energies into a call of growth on one surface, on the other, or with no selectivity. It was right for 22 of 50 published cases (44%), where always saying “no selectivity” is right for 25. Of the 25 selective cases it got 6 and had 3 backwards, and it called 9 of the other 25 selective. Where all the functionals agreed it was right for 19 of 38. On 24 further cases it got 11, as does that same guess. This tests the slabs, the energies and that rule together, and says nothing of any one energy's accuracy. The simpler comparisons of rates that are given here weren't tested themselves, and neither they nor the methods' agreement should be read as a forecast of whether or where a film grows. Each surface is one small, ideal patch, which is taken to stay as it is. A rate is that of the most reactive site that was found, however scarce, so a face with few such sites can seem as reactive as one with many. Steps, grain boundaries, dirt, later reactions, the precursor's decomposition in the gas and the growth of nuclei are left out, so a ratio of first steps' rates isn't a film's selectivity. This method's transition states missed our check against measurements: r²SCAN+rVV10 put 18 of 19, mostly of small molecules on silicon and metals, lower against the gas than experiments do, and was off by 0.38 eV on average (76% of their mean size, or 3.7 decades in a rate at 250 °C), and rev-vdW-DF2 by 0.30 eV (59%). A second check judged r²SCAN+rVV10's mean errors by pass marks that we fixed beforehand. Its measurements are mostly of small molecules, and its desorptions mostly of weakly bound ones, near 200 K. The 55 free-energy barriers to desorption from metals were 22% off, mostly too high, which passes, but is no better than guessing one value for all (rev-vdW-DF2 was 30% off, mostly too low, and misses). Without Au and Ag r²SCAN+rVV10's error is 32%, which would miss. The 31 on bare oxides and graphite were 18% off, which passes (rev-vdW-DF2 was 29% off, and misses). The 20 prefactors of desorption were 1.5 decades off, mostly too high, which only just passes, but is no better than guessing one value for all. The 16 free-energy barriers to a first reaction on metals were 26% off, mostly too low, which misses (rev-vdW-DF2 was 26% off, mostly too low, and misses). The 14 free-energy barriers to a layer's decomposition on metals were 51% off, mostly too high, which misses, and is no better than guessing one value for all (rev-vdW-DF2 was 50% off, and misses). The worst was four times too high, in a perfect layer that left its fragments no free site, and 3 more layers gave no value. The 10 chances that a precursor reacts at a collision were 4.2 decades off, too high in 8, which misses, and is no better than guessing one value for all (rev-vdW-DF2 was 4.0 decades off, too high in 8, and misses). About half of those references are our estimates from the dose that saturates a face, whereas the calculation is for its best site. The 12 chances that H₂ or CH₄ reacts at a collision with a metal were 1.6 decades off, too high in 12, which passes (rev-vdW-DF2 was 1.0 decades off, too high in 10, and passes). The 43 full layers' densities were 27% off, which misses. On metals the outcome was right for 42 of 43 molecules that react on heating, and 18 of 27 that leave whole, which misses. Another 5 of its slowest cases hadn't ended. No rate was checked for a precursor of Mo, Ru or Hf, on a native oxide, or for any precursor on a layer. The SiO₂ slab isn't in its lowest form. The values here count from the slab as it was prepared, unless they say otherwise.", "definitions": "Energies are electronic ones, in eV, with no zero-point term. A binding energy, a top and a reaction energy count from the surface and the molecule apart, and are negative where they lie lower. A reaction's top is its highest saddle, or what stands in for one, and its products may lie higher still. Its barrier is that top above the whole molecule's bound state, as it's given. No barrier was searched between that state and the gas or a path's start, so the desorption barrier is taken as the binding's size. A reaction's values are those of the site where its path was followed, and its product may lie lower at another. A table of the fastest reaction's rates takes each method's own fastest at each temperature. But on a layer each reaction's way in from the gas was followed too, and gives the top where it's the harder step. A layer's loss counts from the intact layer, with any co-reactant apart. It's that of one of the better-held molecules, so a weaker one may go sooner, and the last ones later. A method that has no value for it is given r²SCAN+rVV10's in the fates. Those and the uptakes are a freshly dosed layer's, before any co-reactant. A star marks what is bound to the surface, and ·H a molecule or ligand that has taken up a hydrogen.", "rates": {"about": "Rates are by transition-state theory, from each named method's energies on r²SCAN+rVV10's structures, with a value for each temperature. The spread is the range of the methods' logarithms. rev-vdW-DF2 and optB88-vdW are close kin, so their agreement shows little. Gases are ideal, with their translation, rigid rotation, symmetry number and spin. Calculated vibrations are r²SCAN+rVV10's harmonic ones, of the whole molecule and of the surface's light atoms that it engages. A small imaginary one counts as real, and any under 50 cm⁻¹ is raised to that. Vibrations from the clean face are r²SCAN+rVV10's harmonic ones for the same sort of state without the inhibitor, so they leave out any entropy that crowding takes. Estimated vibrations come from a rule of ours, which turns a gas's rigid motions into soft vibrations and is fitted to calculated ones, so their prefactors are only typical ones. On 919 calculated states, most of them outside that fit, it misses the free energy's thermal part by 12% on average (about 13-fold in a rate at 280 °C), and by far more with bulky ligands, so it's shifted to match a like calculated state where there is one. Every site is taken to cover 0.2 nm², to match the calculated one, to ignore its neighbours and to trap each molecule that strikes it while it's empty. Desorption follows from that by detailed balance. “At once” marks a constant over kT/h, about 10¹³ s⁻¹, where this theory fails and no spread is given. A reaction's rate is how fast an unreacted site is converted for good, if that were its only reaction. A product can fall back until its by-product leaves, or until a further step uses it up, which is assumed to take a second. Only the time that a site spends unreacted is counted, so a rate can exceed that step's. A reaction with no barrier, whose product lies below the bound molecule, is taken straight from the gas, with no wait as that molecule, so its rate is an upper limit. A layer's group that leaves as a molecule counts as lost only once it's in the gas. An H atom that splits off an arriving molecule on a metal is assumed not to return. The rate includes the wait for a molecule, so it can't exceed the collisions, and methods that all reach that limit may still differ on the barrier. Tunnelling, other conformers and a weakly bound molecule's free gliding are left out, so the spread isn't the whole error. These are single steps on an ideal face, and not rates of growth.", "celsius": [250, 400, 550], "pressures_Pa": {"precursor": 10, "inhibitor": 100, "co-reactant": 100}}, "surfaces": {"TiN(100)": {"is": "bare TiN(100)", "work_function_eV": {"r²SCAN+rVV10": 2.79}}, "SiO₂": {"is": "amorphous SiO₂ with 4.1 OH per nm²", "note": "This is one patch of 1.5 nm² of one glass, whose sites differ from each other and from other patches'. It has strained small rings, and hollows about 5 Å deep.", "slab's_band_edges_from_the_vacuum_eV": {"r²SCAN+rVV10": {"highest_filled": -8.15, "lowest_empty": -1.93}, "HSE06-D3(BJ)": {"highest_filled": -9.09, "lowest_empty": -1.75}}}}, "precursor_on_the_clean_surfaces": {"TiN(100)": {"cell": "1.16 nm², 104 atoms before the gas, 3×3 k-points and 510 eV", "whole_molecule": {"held_by": "4 bonds between its Cl and the face's Ti and 1 bond between its Mo and the face's N", "shortest_distances_Å": {"its Cl to the face's Ti": 2.42, "its Mo to the face's N": 2.23}, "its_most_stretched_bond": "Mo–Cl, by 10%", "bader_charge_of_the_bound_molecule_e": -1.43, "binding_energy_eV": {"r²SCAN+rVV10": -6.57, "rev-vdW-DF2": -5.69, "optB88-vdW": -5.89, "spread": "0.88 eV (13%)"}, "vibrations": "calculated", "desorption": {"log10_prefactor_per_second_at_400_C": 18.9, "log10_rate_constant_per_second": {"r²SCAN+rVV10": [-43.1, -29.3, -20.5], "rev-vdW-DF2": [-34.6, -22.7, -15.1], "optB88-vdW": [-36.6, -24.2, -16.4], "spread": [8.5, 6.6, 5.4]}}}, "fastest_reaction_by_r²SCAN+rVV10_at_400_C": {"equation": "MoCl₅ → MoCl₄* + Cl*", "doubts": ["Some of these results are doubtful; see the notes after them."], "sort": "scission of its Mo–Cl bond", "lengths_at_its_top_Å": {"Mo–Cl, parting": 3.46}, "bader_charge_of_the_gas's_atoms_at_its_end_e": -1.78, "barrier_eV": {"r²SCAN+rVV10": 0.94, "rev-vdW-DF2": 0.86, "optB88-vdW": 0.83, "spread": "0.11 eV (12%)"}, "top_eV": {"r²SCAN+rVV10": -5.63, "rev-vdW-DF2": -4.83, "optB88-vdW": -5.07, "spread": "0.80 eV (14%)"}, "reaction_energy_eV": {"r²SCAN+rVV10": -6.79, "rev-vdW-DF2": -5.97, "optB88-vdW": -6.19, "spread": "0.82 eV (12%)"}, "vibrations": "calculated", "log10_prefactor_per_second_at_400_C": 12.8, "notes_on_the_results": {"doubts": ["By r²SCAN+rVV10 at 400 °C its product mostly falls back, so its rate rests on the assumed further step, and would be higher if that is quicker."]}}, "log10_rate_of_the_fastest_reaction_per_site_per_second": {"r²SCAN+rVV10": [2.2, 1.7, 1.4], "rev-vdW-DF2": [2.8, 2.2, 1.8], "optB88-vdW": [2.9, 2.3, 1.9], "spread": [0.7, 0.6, 0.5]}}, "SiO₂": {"cell": "1.45 nm², 101 atoms before the gas, 1×1 k-points and 540 eV", "whole_molecule": {"held_by": "1 bond between its Mo and the face's O and 1 hydrogen bond between its Cl and the face's H", "shortest_distances_Å": {"its Mo to the face's O": 2.28, "its Cl to the face's H": 2.11}, "bader_charge_of_the_bound_molecule_e": -0.04, "binding_energy_eV": {"r²SCAN+rVV10": -1.08, "rev-vdW-DF2": -0.9, "optB88-vdW": -1.18, "HSE06-D3(BJ)": -1.15, "spread": "0.28 eV (26%)"}, "vibrations": "calculated", "desorption": {"log10_prefactor_per_second_at_400_C": 17.6, "log10_rate_constant_per_second": {"r²SCAN+rVV10": [8.3, 10.4, 11.7], "rev-vdW-DF2": [10.0, 11.7, 12.8], "optB88-vdW": [7.4, 9.7, 11.1], "HSE06-D3(BJ)": [7.6, 9.9, 11.3], "spread": [2.6, 2.0, 1.7]}}}, "fastest_reaction_by_r²SCAN+rVV10_at_400_C": {"equation": "O–H* + MoCl₅ → O–MoCl₄* + HCl", "doubts": ["Some of these results are doubtful; see the notes after them."], "sort": "exchange of its Cl with the face's O–H", "lengths_at_its_top_Å": {"O–H, parting": 1.83, "H–Cl, forming": 1.31, "Mo–O, forming": 1.96}, "barrier_eV": {"r²SCAN+rVV10": 0.66, "rev-vdW-DF2": 0.6, "optB88-vdW": 0.56, "HSE06-D3(BJ)": 0.64, "spread": "0.10 eV (15%)"}, "top_eV": {"r²SCAN+rVV10": -0.41, "rev-vdW-DF2": -0.31, "optB88-vdW": -0.62, "HSE06-D3(BJ)": -0.51, "spread": "0.31 eV (76%)"}, "reaction_energy_with_the_by_product_in_the_gas_eV": {"r²SCAN+rVV10": -0.2, "rev-vdW-DF2": -0.15, "optB88-vdW": -0.4, "HSE06-D3(BJ)": -0.35, "spread": "0.25 eV (125%)"}, "the_same_with_the_product_settled_to_a_lower_form_which_the_rates_do_not_use_eV": {"r²SCAN+rVV10": -0.67, "rev-vdW-DF2": -0.5, "optB88-vdW": -0.65, "HSE06-D3(BJ)": -0.72, "spread": "0.22 eV (33%)"}, "desorption_barrier_of_the_by_product_eV": {"r²SCAN+rVV10": 0.34, "rev-vdW-DF2": 0.31, "optB88-vdW": 0.4, "HSE06-D3(BJ)": 0.37, "spread": "0.09 eV (26%)"}, "vibrations": "calculated", "log10_prefactor_per_second_at_400_C": 13.3, "notes_on_the_results": {"doubts": ["Another proposed path, which might be lower, came to nothing in DFT."]}}, "log10_rate_of_the_fastest_reaction_per_site_per_second": {"r²SCAN+rVV10": [3.1, 2.3, 1.8], "rev-vdW-DF2": [2.2, 1.6, 1.2], "optB88-vdW": [4.1, 3.7, 3.1], "HSE06-D3(BJ)": [3.8, 3.0, 2.4], "spread": [1.9, 2.1, 1.9]}, "other_reactions": [{"equation": "MoCl₅ → MoCl₄* + Cl*", "no_result": "DFT followed it, but its top, its product or its rate was unsound, so its values are left out. As calculated it wasn't clearly faster than those that are given, though it might be."}]}}, "inhibitor_on_the_clean_surfaces": {"TiN(100)": {"cell": "1.16 nm², 104 atoms before the gas, 3×3 k-points and 540 eV", "whole_molecule": {"held_by": "1 bond between its O and the face's Ti and 1 hydrogen bond between its H and the face's N", "shortest_distances_Å": {"its O to the face's Ti": 2.18, "its H to the face's N": 1.53}, "its_most_stretched_bond": "O–H, by 11%", "bader_charge_of_the_bound_molecule_e": -0.13, "binding_energy_eV": {"r²SCAN+rVV10": -1.33, "rev-vdW-DF2": -1.13, "optB88-vdW": -1.25, "spread": "0.20 eV (15%)"}, "vibrations": "calculated", "desorption": {"log10_prefactor_per_second_at_400_C": 17.6, "log10_rate_constant_per_second": {"r²SCAN+rVV10": [5.2, 8.0, 9.7], "rev-vdW-DF2": [7.2, 9.5, 11.0], "optB88-vdW": [6.0, 8.6, 10.2], "spread": [2.0, 1.5, 1.3]}}}, "fastest_reaction_by_r²SCAN+rVV10_at_400_C": {"equation": "tBuCOOH → O₂CtBu* + H*, by O–H scission, with the H going to the face's N", "doubts": ["Some of these results are doubtful; see the notes after them."], "sort": "scission of its O–H bond at the face's N", "bader_charge_of_the_gas's_atoms_at_its_end_e": -0.39, "reaction_energy_eV": {"r²SCAN+rVV10": -2.02, "rev-vdW-DF2": -1.69, "optB88-vdW": -1.86, "spread": "0.33 eV (16%)"}, "vibrations": "calculated", "notes_on_the_results": {"doubts": ["No barrier was found on the path to its product. By r²SCAN+rVV10 at 400 °C its H could return within a second, so its rate holds only if that H is carried off."]}}, "log10_rate_of_the_fastest_reaction_per_site_per_second": {"r²SCAN+rVV10": [5.4, 5.3, 5.3], "rev-vdW-DF2": [5.4, 5.3, 5.3], "optB88-vdW": [5.4, 5.3, 5.3], "spread": [0.0, 0.0, 0.0]}}, "SiO₂": {"cell": "1.45 nm², 101 atoms before the gas, 1×1 k-points and 540 eV", "whole_molecule": {"held_by": "2 hydrogen bonds between its O and the face's H and 1 hydrogen bond between its H and the face's O", "shortest_distances_Å": {"its O to the face's H": 1.74, "its H to the face's O": 1.83}, "bader_charge_of_the_bound_molecule_e": 0.04, "binding_energy_eV": {"r²SCAN+rVV10": -1.32, "rev-vdW-DF2": -1.24, "optB88-vdW": -1.47, "HSE06-D3(BJ)": -1.36, "ωB97M-V": -1.3, "spread": "0.23 eV (17%)"}, "vibrations": "calculated", "desorption": {"log10_prefactor_per_second_at_400_C": 18.5, "log10_rate_constant_per_second": {"r²SCAN+rVV10": [6.9, 9.5, 11.1], "rev-vdW-DF2": [7.7, 10.1, 11.6], "optB88-vdW": [5.4, 8.4, 10.2], "HSE06-D3(BJ)": [6.5, 9.2, 10.9], "ωB97M-V": [7.1, 9.7, 11.2], "spread": [2.3, 1.7, 1.4]}}}, "fastest_reaction_by_r²SCAN+rVV10_at_400_C": {"equation": "OH* + tBuCOOH → O₂CtBu* + H₂O", "doubts": ["Some of these results are doubtful; see the notes after them."], "sort": "condensation of its O–H with the face's O–H group", "lengths_at_its_top_Å": {"O–H, parting": 1.03, "Si–O, parting": 1.71, "H–O, forming": 1.47, "Si–O, forming": 1.99}, "barrier_eV": {"r²SCAN+rVV10": 1.21, "rev-vdW-DF2": 1.19, "optB88-vdW": 1.25, "HSE06-D3(BJ)": 1.27, "ωB97M-V": 1.22, "spread": "0.08 eV (7%)"}, "top_eV": {"r²SCAN+rVV10": -0.11, "rev-vdW-DF2": -0.04, "optB88-vdW": -0.22, "HSE06-D3(BJ)": -0.1, "ωB97M-V": -0.08, "spread": "0.18 eV (164%)"}, "reaction_energy_with_the_by_product_in_the_gas_eV": {"r²SCAN+rVV10": -0.14, "rev-vdW-DF2": -0.07, "optB88-vdW": -0.25, "HSE06-D3(BJ)": -0.16, "ωB97M-V": -0.2, "spread": "0.18 eV (129%)"}, "the_same_with_the_product_settled_to_a_lower_form_which_the_rates_do_not_use_eV": {"r²SCAN+rVV10": -0.32, "rev-vdW-DF2": -0.26, "optB88-vdW": -0.41, "HSE06-D3(BJ)": -0.36, "ωB97M-V": -0.37, "spread": "0.15 eV (47%)"}, "desorption_barrier_of_the_by_product_eV": {"r²SCAN+rVV10": 0.33, "rev-vdW-DF2": 0.28, "optB88-vdW": 0.33, "HSE06-D3(BJ)": 0.28, "ωB97M-V": 0.3, "spread": "0.05 eV (15%)"}, "vibrations": "calculated", "log10_prefactor_per_second_at_400_C": 12.5, "notes_on_the_results": {"doubts": ["One of its bonds parts where no saddle was located, so its saddle is that of another stage."]}}, "log10_rate_of_the_fastest_reaction_per_site_per_second": {"r²SCAN+rVV10": [-0.6, -0.6, -0.7], "rev-vdW-DF2": [-1.2, -1.1, -1.1], "optB88-vdW": [0.3, 0.2, 0.0], "HSE06-D3(BJ)": [-0.7, -0.7, -0.7], "ωB97M-V": [-0.8, -0.8, -0.8], "spread": [1.5, 1.3, 1.1]}, "other_reactions": [{"equation": "tBuCOOH → O₂CtBu* + H*, by O–H scission, opening one of the face's Si–O bonds", "doubts": ["Some of these results are doubtful; see the notes after them."], "r²SCAN+rVV10": {"reaction_energy_eV": -0.81}, "notes_on_the_results": {"doubts": ["At 400 °C its product mostly falls back.", "Its reaction energy is that of a lower form of the product, to which no way was calculated."]}}]}}, "inhibitor_layers": {"TiN(100)": {"form": "a layer of C₅H₉O₂ from tBuCOOH, held by O–Ti bonds (tBuCOOH → C₅H₉O₂* + ½ H₂)", "doubts": ["Some of these results are doubtful; see the notes after them."], "molecules_in_the_cell": 7, "molecules_per_nm2": 3.9, "height_Å": 5.8, "bonds_to_the_face": {"O–Ti": {"for_each_molecule": 2.0, "mean_Å": 2.08}}, "share_of_the_face_hidden_from_above": 0.96, "widest_opening_from_above_Å": 1.2, "widest_opening_with_one_missing_Å": 2.0, "energy_of_adding_the_first_eV": {"r²SCAN+rVV10": -2.63, "rev-vdW-DF2": -2.32, "optB88-vdW": -2.52, "spread": "0.31 eV (12%)"}, "loss_by_heat": {"equation": "C₅H₉O₂* → C₅H₉O* + O*", "doubts": ["An acid's layer on a metal may also decompose by C–H scission, which wasn't searched, and so may go far sooner than this.", "Some of these results are doubtful; see the notes after them."], "top_eV": {"rev-vdW-DF2": 2.03, "optB88-vdW": 1.91}, "reaction_energy_eV": {"r²SCAN+rVV10": 1.86, "rev-vdW-DF2": 1.93, "optB88-vdW": 1.79, "spread": "0.14 eV (8%)"}, "vibrations": "calculated and estimated", "log10_rate_of_crossing_its_top_per_molecule_per_second": {"optB88-vdW": [-4.7, -0.7, 1.9]}, "notes_on_the_results": {"doubts": ["By r²SCAN+rVV10 at 400 °C its product mostly falls back, so its rate of crossing is an upper limit on its decomposing by this path.", "In C₅H₉O₂* → C₅H₉O* + O* nothing was followed to the gas. Its products lie where the path ended, which may be far above their lowest places. So the molecule may decompose nearly as fast as it crosses that top.", "The layer is crowded, in that its weakest molecule gains 1.5 eV less than a lone one in r²SCAN+rVV10. Any one molecule's loss can relieve that, so a fast loss may only thin the layer."]}}, "loss_by_H₂": {"equation": "C₅H₉O₂* + H₂ → tBuCOOH + H*", "doubts": ["Some of these results are doubtful; see the notes after them."], "top_eV": {"r²SCAN+rVV10": 1.68, "rev-vdW-DF2": 1.7, "optB88-vdW": 1.74, "spread": "0.06 eV (4%)"}, "vibrations": "calculated", "log10_rate_per_molecule_per_second": {"r²SCAN+rVV10": [-13.5, -9.7, -7.2], "rev-vdW-DF2": [-13.8, -9.9, -7.4], "optB88-vdW": [-14.2, -10.2, -7.6], "spread": [0.7, 0.5, 0.4]}, "notes_on_the_results": {"doubts": ["A stretch of its way has no located saddle, and a higher one may lie there.", "The layer is crowded, in that its weakest molecule gains 1.5 eV less than a lone one in r²SCAN+rVV10. Any one molecule's loss can relieve that, so a fast loss may only thin the layer."]}}, "notes_on_the_results": {"doubts": ["The program warned of the cell with 1 molecule (density in vacuum).", "The program warned of the cell with 2 molecules (density in vacuum).", "The program warned of the cell with 3 molecules (density in vacuum).", "The program warned of the cell with 4 molecules (density in vacuum).", "The program warned of the cell with 5 molecules (density in vacuum).", "The program warned of the cell with 6 molecules (density in vacuum).", "The program warned of the cell with 7 molecules (density in vacuum).", "The program warned of the cell with 8 molecules (density in vacuum).", "The program warned of the layer with a hole (density in vacuum)."]}}, "SiO₂": {"form": "a layer of C₅H₉O₂ from tBuCOOH, held by O–Si bonds, in place of some of the face's OH (tBuCOOH + OH* → C₅H₉O₂* + H₂O)", "molecules_in_the_cell": 4, "molecules_per_nm2": 2.8, "height_Å": 3.9, "bonds_to_the_face": {"O–Si": {"for_each_molecule": 1.0, "mean_Å": 1.65}}, "hydrogen_bonds": {"the face's O–H to its O": {"for_each_molecule": 0.2, "mean_Å": 1.72}}, "share_of_the_face_hidden_from_above": 0.78, "widest_opening_from_above_Å": 2.5, "widest_opening_with_one_missing_Å": 5.6, "face's_protons_left_in_the_cell": {"O–H": 2}, "energy_of_adding_the_first_eV": {"r²SCAN+rVV10": -0.32, "rev-vdW-DF2": -0.27, "optB88-vdW": -0.41, "HSE06-D3(BJ)": -0.35, "ωB97M-V": -0.37, "spread": "0.14 eV (44%)"}, "loss_by_heat": {"equation": "C₅H₉O₂* + H* → tBuCOOH", "doubts": ["Some of these results are doubtful; see the notes after them."], "top_eV": {"r²SCAN+rVV10": 1.27, "rev-vdW-DF2": 1.01, "optB88-vdW": 1.04, "HSE06-D3(BJ)": 1.26, "ωB97M-V": 1.25, "spread": "0.26 eV (20%)"}, "reaction_energy_with_the_by_product_in_the_gas_eV": {"r²SCAN+rVV10": 1.79, "rev-vdW-DF2": 1.45, "optB88-vdW": 1.68, "HSE06-D3(BJ)": 1.74, "ωB97M-V": 1.8, "spread": "0.35 eV (20%)"}, "vibrations": "calculated", "log10_rate_per_molecule_per_second": {"r²SCAN+rVV10": [1.2, 4.0, 5.8], "rev-vdW-DF2": [3.7, 5.9, 7.3], "optB88-vdW": [2.8, 5.6, 7.1], "HSE06-D3(BJ)": [1.3, 4.1, 5.8], "ωB97M-V": [1.2, 4.1, 5.9], "spread": [2.5, 1.9, 1.5]}, "notes_on_the_results": {"doubts": ["The step C₅H₉O₂* + H* → tBuCOOH uses up a cell's 2 remaining acidic H, so by itself it can take at most 2 of its 4 molecules, and only thins the layer.", "The layer is crowded, in that its weakest molecule gains 0.4 eV less than a lone one in r²SCAN+rVV10. Any one molecule's loss can relieve that, so a fast loss may only thin the layer."]}}, "loss_by_H₂": {"equation": "C₅H₉O₂* + H₂ → tBuCOOH + H*", "doubts": ["Some of these results are doubtful; see the notes after them."], "top_eV": {"r²SCAN+rVV10": 1.57, "rev-vdW-DF2": 1.46, "optB88-vdW": 1.54, "HSE06-D3(BJ)": 1.56, "ωB97M-V": 1.73, "spread": "0.27 eV (17%)"}, "vibrations": "calculated", "log10_rate_per_molecule_per_second": {"r²SCAN+rVV10": [-12.8, -9.2, -7.0], "rev-vdW-DF2": [-11.7, -8.4, -6.3], "optB88-vdW": [-12.5, -9.0, -6.8], "HSE06-D3(BJ)": [-12.6, -9.1, -6.9], "ωB97M-V": [-14.3, -10.4, -7.9], "spread": [2.6, 2.0, 1.6]}, "notes_on_the_results": {"doubts": ["The layer is crowded, in that its weakest molecule gains 0.4 eV less than a lone one in r²SCAN+rVV10. Any one molecule's loss can relieve that, so a fast loss may only thin the layer."]}}}}, "precursor_on_a_full_layer": {"TiN(100)": {"note": "These take the layer as given, though r²SCAN+rVV10 doesn't show it to stay at 550 °C.", "cell": "1.78 nm², with 272 atoms in the slab and its layer, 2×2 k-points and a cutoff of 540 eV", "doubts": ["Some of these results are doubtful; see the notes after them."], "whole_molecule": {"held_by": "the charge that it has traded with the surface, with no bond or hydrogen bond, going by distances", "shortest_distances_Å": {"its Cl to an inhibitor's H": 2.73}, "height_of_its_Mo_above_the_undisturbed_layer's_highest_heavy_atom_Å": 3.2, "bader_charge_of_the_bound_molecule_e": -0.72, "binding_energy_eV": {"r²SCAN+rVV10": -1.63, "rev-vdW-DF2": -1.23, "optB88-vdW": -1.46, "spread": "0.40 eV (25%)"}, "vibrations": "estimated", "desorption": {"log10_prefactor_per_second_at_400_C": 16.8, "log10_rate_constant_per_second": {"r²SCAN+rVV10": [2.5, 5.7, 7.7], "rev-vdW-DF2": [6.4, 8.7, 10.2], "optB88-vdW": [4.1, 7.0, 8.8], "spread": [3.9, 3.0, 2.5]}}}, "fastest_reaction_by_r²SCAN+rVV10_at_400_C": {"equation": "MoCl₅ → MoCl₄* + Cl*", "doubts": ["Some of these results are doubtful; see the notes after them."], "sort": "scission of its Mo–Cl bond", "lengths_at_its_top_Å": {"Mo–Cl, parting": 3.19}, "barrier_eV": {"r²SCAN+rVV10": 1.48, "rev-vdW-DF2": 1.8, "optB88-vdW": 1.72, "spread": "0.32 eV (22%)"}, "top_eV": {"r²SCAN+rVV10": -0.15, "rev-vdW-DF2": 0.57, "optB88-vdW": 0.26, "spread": "0.72 eV (480%)"}, "reaction_energy_eV": {"r²SCAN+rVV10": -1.91, "rev-vdW-DF2": -1.3, "optB88-vdW": -1.61, "spread": "0.61 eV (32%)"}, "vibrations": "from the clean face and estimated", "log10_prefactor_per_second_at_400_C": 10.8, "notes_on_the_results": {"doubts": ["Its saddle wasn't followed down to the reactants and the products.", "Its product is a neutral MoCl₄ with no bond to the face or the layer, which could desorb. That wasn't calculated, so its rate isn't that of anything's staying, and leaves out any escape before that product falls back.", "The search met a form of the layer that lies 0.20 eV below the one that it was given, and its energies count from that."]}}, "log10_rate_of_the_fastest_reaction_per_site_per_second": {"r²SCAN+rVV10": [-3.5, -2.1, -3.9], "rev-vdW-DF2": [-8.8, -7.4, -7.6], "optB88-vdW": [-6.1, -5.0, -5.7], "spread": [5.3, 5.3, 3.7]}, "notes_on_the_results": {"doubts": ["The bound precursor is partly or wholly an ion, with no bond to the face or the layer. Such ions repel, so this binding holds only for about one to a cell, and doesn't show that they would fill the sites. No hybrid checked that transfer of charge, which semilocal functionals tend to overstate.", "The search met a form of the layer that lies 0.20 eV below the one that it was given, and its energies count from that."]}}, "SiO₂": {"note": "These take the layer as given, though r²SCAN+rVV10 doesn't show it to stay at 250 or 400 or 550 °C.", "cell": "1.45 nm², with 157 atoms in the slab and its layer, 1×1 k-points and a cutoff of 540 eV", "not_searched": ["The clean face's reaction MoCl₅ → MoCl₄* + Cl* wasn't searched here."], "whole_molecule": {"held_by": "bonding of its Mo to an inhibitor's O and hydrogen bonding of its Cl to the face's H", "shortest_distances_Å": {"its Cl to the face's H": 2.25, "its Mo to an inhibitor's O": 2.11}, "height_of_its_Mo_above_the_undisturbed_layer's_highest_heavy_atom_Å": -1.4, "bader_charge_of_the_bound_molecule_e": -0.12, "binding_energy_eV": {"r²SCAN+rVV10": -0.93, "rev-vdW-DF2": -0.76, "optB88-vdW": -1.11, "HSE06-D3(BJ)": -0.97, "spread": "0.35 eV (38%)"}, "vibrations": "estimated", "desorption": {"log10_prefactor_per_second_at_400_C": 17.6, "log10_rate_constant_per_second": {"r²SCAN+rVV10": [9.2, 11.1, 12.3], "rev-vdW-DF2": [10.8, 12.3, "at once"], "optB88-vdW": [7.4, 9.7, 11.1], "HSE06-D3(BJ)": [8.8, 10.8, 12.0], "spread": [3.4, 2.6, null]}}}, "fastest_reaction_by_r²SCAN+rVV10_at_400_C": {"equation": "[C₅H₉O₂]* + MoCl₅ → Cl* + [C₅H₉O₂]MoCl₄, where the inhibitor's group is in square brackets", "doubts": ["Some of these results are doubtful; see the notes after them."], "sort": "an attack at the O that anchors the inhibitor, with a ligand going to the face's Si", "lengths_at_its_top_Å": {"Mo–Cl, parting": 2.63, "O–Si, parting": 2.1, "Mo–O, forming": 3.59, "Cl–Si, forming": 2.23}, "barrier_eV": {"r²SCAN+rVV10": 1.05, "rev-vdW-DF2": 0.93, "optB88-vdW": 1.0, "HSE06-D3(BJ)": 1.07, "spread": "0.14 eV (13%)"}, "top_eV": {"r²SCAN+rVV10": 0.12, "rev-vdW-DF2": 0.17, "optB88-vdW": -0.12, "HSE06-D3(BJ)": 0.1, "spread": "0.29 eV (242%)"}, "reaction_energy_with_the_by_product_in_the_gas_eV": {"r²SCAN+rVV10": -0.17, "rev-vdW-DF2": -0.19, "optB88-vdW": -0.01, "HSE06-D3(BJ)": -0.07, "spread": "0.18 eV (106%)"}, "desorption_barrier_of_the_by_product_eV": {"r²SCAN+rVV10": 0.66, "rev-vdW-DF2": 0.55, "optB88-vdW": 1.03, "HSE06-D3(BJ)": 0.69, "spread": "0.48 eV (73%)"}, "vibrations": "estimated", "log10_prefactor_per_second_at_400_C": 13.2, "notes_on_the_results": {"doubts": ["Its saddle is so flat that the precursor's and the reacting atoms' vibrations show no unstable mode, so it may be only a shoulder."]}}, "log10_rate_of_the_fastest_reaction_per_site_per_second": {"r²SCAN+rVV10": [-2.5, -2.1, -1.8], "rev-vdW-DF2": [-3.0, -2.5, -2.1], "optB88-vdW": [-0.2, -0.3, -0.3], "HSE06-D3(BJ)": [-2.3, -1.9, -1.6], "spread": [2.8, 2.2, 1.8]}, "other_reactions": [{"equation": "O–H* + MoCl₅ → O–MoCl₄* + HCl", "r²SCAN+rVV10": {"reaction_energy_with_the_by_product_in_the_gas_eV": -0.3}}]}}, "precursor_on_a_layer_with_one_molecule_missing": {"TiN(100)": {"note": "These take the layer as given, though r²SCAN+rVV10 doesn't show it to stay at 550 °C.", "cell": "1.78 nm², with 256 atoms in the slab and its layer, 2×2 k-points and a cutoff of 540 eV", "doubts": ["Some of these results are doubtful; see the notes after them."], "whole_molecule": {"held_by": "the charge that it has traded with the surface, with no bond or hydrogen bond, going by distances", "shortest_distances_Å": {"its Cl to an inhibitor's H": 2.71}, "height_of_its_Mo_above_the_undisturbed_layer's_highest_heavy_atom_Å": 2.9, "bader_charge_of_the_bound_molecule_e": -0.77, "binding_energy_eV": {"r²SCAN+rVV10": -1.76, "rev-vdW-DF2": -1.3, "optB88-vdW": -1.54, "spread": "0.46 eV (26%)"}, "vibrations": "estimated", "desorption": {"log10_prefactor_per_second_at_400_C": 16.8, "log10_rate_constant_per_second": {"r²SCAN+rVV10": [1.3, 4.8, 6.9], "rev-vdW-DF2": [5.7, 8.2, 9.8], "optB88-vdW": [3.3, 6.4, 8.3], "spread": [4.4, 3.4, 2.9]}}}, "fastest_reaction_by_r²SCAN+rVV10_at_400_C": {"equation": "MoCl₅ → MoCl₄* + Cl*", "doubts": ["Some of these results are doubtful; see the notes after them."], "sort": "scission of its Mo–Cl bond", "lengths_at_its_top_Å": {"Mo–Cl, parting": 2.88}, "barrier_eV": {"r²SCAN+rVV10": 0.31, "rev-vdW-DF2": 0.7, "optB88-vdW": 0.59, "spread": "0.39 eV (126%)"}, "top_eV": {"r²SCAN+rVV10": -1.44, "rev-vdW-DF2": -0.59, "optB88-vdW": -0.96, "spread": "0.85 eV (59%)"}, "reaction_energy_eV": {"r²SCAN+rVV10": -2.26, "rev-vdW-DF2": -1.63, "optB88-vdW": -1.95, "spread": "0.63 eV (28%)"}, "vibrations": "from the clean face and estimated", "log10_prefactor_per_second_at_400_C": 10.8, "notes_on_the_results": {"doubts": ["By r²SCAN+rVV10 at 400 °C its product mostly falls back, so its rate rests on the assumed further step, and would be higher if that is quicker.", "Its product has a MoCl₄ with no bond to the face or the layer. Whether that would stay wasn't calculated."]}}, "log10_rate_of_the_fastest_reaction_per_site_per_second": {"r²SCAN+rVV10": [2.9, 1.1, -1.7], "rev-vdW-DF2": [-0.3, -3.6, -5.6], "optB88-vdW": [2.0, -1.1, -3.6], "spread": [3.2, 4.7, 3.9]}, "notes_on_the_results": {"doubts": ["The bound precursor is partly or wholly an ion, with no bond to the face or the layer. Such ions repel, so this binding holds only for about one to a cell, and doesn't show that they would fill the sites. No hybrid checked that transfer of charge, which semilocal functionals tend to overstate."]}}, "SiO₂": {"note": "These take the layer as given, though r²SCAN+rVV10 doesn't show it to stay at 250 or 400 or 550 °C.", "cell": "1.45 nm², with 143 atoms in the slab and its layer, 1×1 k-points and a cutoff of 540 eV", "not_searched": ["The clean face's reaction MoCl₅ → MoCl₄* + Cl* wasn't searched here."], "whole_molecule": {"held_by": "bonding of its Mo to an inhibitor's O and hydrogen bonding of its Cl to the face's H", "shortest_distances_Å": {"its Cl to the face's H": 2.19, "its Mo to an inhibitor's O": 2.13}, "height_of_its_Mo_above_the_undisturbed_layer's_highest_heavy_atom_Å": -1.3, "bader_charge_of_the_bound_molecule_e": -0.09, "binding_energy_eV": {"r²SCAN+rVV10": -1.04, "rev-vdW-DF2": -0.87, "optB88-vdW": -1.19, "HSE06-D3(BJ)": -1.12, "spread": "0.32 eV (31%)"}, "vibrations": "estimated", "desorption": {"log10_prefactor_per_second_at_400_C": 17.5, "log10_rate_constant_per_second": {"r²SCAN+rVV10": [7.6, 9.8, 11.2], "rev-vdW-DF2": [9.2, 11.1, 12.2], "optB88-vdW": [6.1, 8.7, 10.3], "HSE06-D3(BJ)": [6.8, 9.2, 10.7], "spread": [3.1, 2.4, 1.9]}}}, "fastest_reaction_by_r²SCAN+rVV10_at_400_C": {"equation": "O–H* + MoCl₅ → O–MoCl₄* + HCl", "sort": "exchange of its Cl with the face's O–H", "lengths_at_its_top_Å": {"O–H, parting": 1.32, "H–Cl, forming": 1.46, "Mo–O, forming": 2.0}, "barrier_eV": {"r²SCAN+rVV10": 1.1, "rev-vdW-DF2": 1.05, "optB88-vdW": 1.06, "HSE06-D3(BJ)": 1.13, "spread": "0.08 eV (7%)"}, "top_eV": {"r²SCAN+rVV10": 0.05, "rev-vdW-DF2": 0.18, "optB88-vdW": -0.13, "HSE06-D3(BJ)": 0.01, "spread": "0.31 eV"}, "reaction_energy_with_the_by_product_in_the_gas_eV": {"r²SCAN+rVV10": -0.03, "rev-vdW-DF2": 0.07, "optB88-vdW": -0.17, "HSE06-D3(BJ)": -0.23, "spread": "0.30 eV"}, "desorption_barrier_of_the_by_product_eV": {"r²SCAN+rVV10": 0.33, "rev-vdW-DF2": 0.27, "optB88-vdW": 0.38, "HSE06-D3(BJ)": 0.24, "spread": "0.14 eV (42%)"}, "vibrations": "calculated and from the clean face and estimated", "log10_prefactor_per_second_at_400_C": 13.2}, "log10_rate_of_the_fastest_reaction_per_site_per_second": {"r²SCAN+rVV10": [-0.8, -0.7, -0.7], "rev-vdW-DF2": [-2.0, -1.7, -1.4], "optB88-vdW": [1.0, 0.6, 0.5], "HSE06-D3(BJ)": [-0.4, -0.4, -0.4], "spread": [3.0, 2.3, 1.9]}, "other_reactions": [{"equation": "[C₅H₉O₂]* + MoCl₅ → Cl* + [C₅H₉O₂]MoCl₄, where the inhibitor's group is in square brackets", "doubts": ["Some of these results are doubtful; see the notes after them."], "r²SCAN+rVV10": {"reaction_energy_with_the_by_product_in_the_gas_eV": 0.0}, "notes_on_the_results": {"doubts": ["Its saddle wasn't followed down to the reactants and the products."]}}]}}, "comparison": {"about": "These are calculated steps on ideal slabs, and no forecast of whether or where a film grows, even where the methods agree. A rule that we built on such steps called 22 of 50 published cases of selective deposition rightly (44%), where always saying “no selectivity” gets 25. What follows comes from the same states as the rates above. The precursor's uptake is how often an empty site gains it for at least a second. Where the bound molecule stays that long, every collision is assumed to count, less any that a calculated saddle before that state turns back. Otherwise it's the collisions times the chance of its likeliest reaction that leaves its central atom there. It has a range where a product can fall back or carry that atom off, or where the whole molecule, if it ignored its neighbours, would fill most sites but leaves within a second, as the further step that uses that state up takes a second or no time. Where r²SCAN+rVV10 has a by-product leave within that second, its calculated exit is the further step, and gives no range. By our own criterion the inhibitor stays where a lone molecule takes the layer's form within 100 s at 100 Pa, and then can't return to the gas within a second. A form that loses an H to a metal, or an acidic one to a bare metallic nitride's N or a metal's adsorbed O (whose hop to the metal is assumed), stays instead unless it's over 0.2 eV uphill in free energy, with that H adsorbed or gone as H₂ at 0.1 Pa, and always where we lack the H's energy. The layer is then taken to be complete, unless heat removes one of its molecules, or takes one over the top of a scission on a metal (other than a β hydrogen's), within a second, which may only thin it, and the precursor then has no rate. Nor has it where a form that wouldn't last crosses such a top, or loses one of two fragments other than H, sooner than it returns to the gas. Otherwise, where no form stays the surface is taken to be clean, though a few molecules may still break there, and where only another form does, whose layer wasn't calculated, the precursor has no rate. A layer is full by our own cut-off on what a further molecule gains, and a missing molecule's site is as it was before the inhibitor came. Further bonds, cross-links and reactions of a molecule's leftover ligands are left out, and only a few sorts of loss were searched. A form that has given off a by-product is assumed not to return, though on a hydroxylated oxide it might, by taking a neighbouring OH's proton.", "the_inhibitor's_fate": {"TiN(100)": {"note": "These leave out a possible way of decomposing, which wasn't searched.", "r²SCAN+rVV10": ["stays", "stays", "may decompose"], "rev-vdW-DF2": ["stays but may not fill its layer", "stays but may not fill its layer", "may decompose"], "optB88-vdW": ["stays", "stays", "may decompose"]}, "SiO₂": {"r²SCAN+rVV10": ["is thinned by heat", "is thinned by heat", "is thinned by heat"], "rev-vdW-DF2": ["is thinned by heat", "is thinned by heat", "is thinned by heat"], "optB88-vdW": ["is thinned by heat", "is thinned by heat", "is thinned by heat"], "HSE06-D3(BJ)": ["is thinned by heat", "is thinned by heat", "is thinned by heat"], "ωB97M-V": ["is thinned by heat", "is thinned by heat", "is thinned by heat"]}}, "log10_of_the_precursor's_uptake_on_TiN(100)_over_that_on_SiO₂": {"without the inhibitor": {"r²SCAN+rVV10": [1.0, 1.8, 2.2], "rev-vdW-DF2": [2.0, 2.5, 2.8], "optB88-vdW": [0.0, 0.4, 1.0], "spread": [2.0, 2.1, 1.8]}}, "at_400_C": {"without the inhibitor": "By r²SCAN+rVV10, on TiN(100) the precursor binds by 6.6 eV and stays, and is assumed to be taken up at every collision, which is an upper limit, as any barrier on its way in is left out. On SiO₂ the precursor is taken up by reacting (O–H* + MoCl₅ → O–MoCl₄* + HCl), at about 10^2 s⁻¹. On SiO₂ that reaction may have an easier way than the one that is given, so the rate may be too low. Its calculated uptake is at least tenfold faster on TiN(100) by r²SCAN+rVV10 and rev-vdW-DF2, but within tenfold on the two by optB88-vdW. It's over 1 s⁻¹ on both by all 3 methods."}}, "run_times": {"about": "Measured hours of all the calculations that this pair draws on, most of which other records share. A card is a GPU.", "programs": ["dft", "dft", "PET-MAD-S 1.6.0", "dft-python", "simple-dftd3 1.7"], "r²SCAN+rVV10": {"core_hours": 2612.9}, "rev-vdW-DF2": {"core_hours": 137.64}, "optB88-vdW": {"core_hours": 170.32}, "HSE06-D3(BJ)": {"core_hours": 37.93, "card_hours": 0.17}, "ωB97M-V": {"core_hours": 33.78, "card_hours": 0.14}, "searches, and other runs": {"core_hours": 1160.21, "card_hours": 0.3}}}